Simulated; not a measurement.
{"formula": "Ag4SeF", "space_group": "P2_1/m", "property": "orbital make-up of the electronic states", "method": {"name": "r²SCAN, with Löwdin's projections of the states", "program": "our DFT code", "known_error": "In our tests on 61 crystals, our DFT code and VASP agreed within 0.05 eV on a centre and 1 point on a share nine times in ten, but another choice of orbitals often changes a share by 10 to 60% of itself, and typically moves a centre by 0.1 eV, or by 0.3 for an early metal's d and 0.7 for a metal's p."}, "notes": ["Our DFT code projects the states on free atoms' orbitals, made orthogonal by Löwdin's method, and our own script averages over energy, so counts and shares are approximate.", "A shell's centre is the mean energy of the middle 80% of its filled states, over all its element's atoms, and its marks are the means around their 10% and 90% points. Its count includes its share of the bonds, so a formally empty shell has one too.", "What a shell has below the lowest energy that is counted, as in the 2s bands of N, O and F, is left out, so its count can be short.", "Energies are from the Fermi level, and states are counted down to −12 eV. A shell may have gaps between its marks, so its centre is a mean and needn't be a level. Weight in a distant band can pull a mark far out, and the centre too.", "Densities of states are of both spins, and are converged to about 5%, except beside narrow peaks and in dips. Those at the Fermi level are averaged over about 0.1 eV, so beside a steep edge they take in its tail.", "The rest of the states lies in shells that aren't named, such as most elements' outer s, or in no orbital, as between the atoms. Most metals' empty p shells aren't projected on, so their neighbours' counts and shares take in part of that weight.", "These states are calculated without spin–orbit coupling, which would split Se 4p."], "structure": {"cell": {"a": 6.05, "b": 6.163, "c": 6.821, "beta": 116.02}, "sites": [["Ag", "2e", 0.1034, 0.25, 0.3546], ["Ag", "2e", 0.875, 0.25, 0.6342], ["Ag", "4f", 0.3199, 0.0207, 0.7636], ["Se", "2e", 0.7353, 0.25, 0.9415], ["F", "2e", 0.4643, 0.25, 0.3447]], "relaxed_in": "r²SCAN", "starting_structure": "a calculated one from the Alexandria database"}, "values": {"filled_shells": {"Ag 4d": {"electrons_per_atom": 9.8, "centre_eV": -3.82, "lower_mark_eV": -5.2, "upper_mark_eV": -2.4}, "Se 4p": {"electrons_per_atom": 4.8, "centre_eV": -2.77, "lower_mark_eV": -5.5, "upper_mark_eV": -0.5}, "F 2p": {"electrons_per_atom": 5.7, "centre_eV": -4.29, "lower_mark_eV": -6.0, "upper_mark_eV": -2.1}}, "states_at_the_fermi_level_per_eV_per_atom": 0.25, "mean_states_per_eV_per_atom_in_ranges_from_the_fermi_level": {"−1.5 to 0 eV": 0.45, "−0.3 to 0 eV": 0.25, "0 to 0.3 eV": 0.19, "0 to 1.5 eV": 0.11}, "shares_at_the_fermi_level_percent": {"Se 4p": 47, "Ag 4d": 23, "F 2p": 3, "the rest": 28}, "states_at_the_fermi_level_per_eV_per_atom_of_its_element": {"Ag 4d": 0.085, "Se 4p": 0.71, "F 2p": 0.043}}, "ground_state": {"method": "r²SCAN", "program": "our DFT code", "energy_above_hull_meV_per_atom": 65, "magnetic_order": "none"}, "notes_on_the_results": {"notes": ["Within 1.5 eV of the Fermi level the density of states, per eV and atom and averaged over about 0.1 eV, is highest (0.71) at −1.40 eV. Within 1.5 eV of the Fermi level it is lowest (0.071) at +1.30 eV."]}, "run_times": {"this_property": ["Our DFT code, r²SCAN single point with density of states (12 atoms, 252 k-points, 1,452-point k-mesh for the density of states): 85 s on 16 vCPUs (Intel Xeon)."]}}